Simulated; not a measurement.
{"title": "Surface group's replacement, on amorphous Si₂N₂O with 1.7 NH₂, 3.4 OH and 3.4 NH per nm²: H₂O₂ replaces a surface NH₂ with OOH, releasing NH₃", "sort": "surface group's replacement", "process": "Steps of this sort occur in a surface's treatment before or during atomic layer deposition. These molecules and this surface are one of many combinations that were calculated for comparison, and need not be a working process.", "equation": "NH₂* + H₂O₂ → OOH* + NH₃", "notation": "A star marks what is bound to the surface.", "surface": "amorphous Si₂N₂O with 1.7 NH₂, 3.4 OH and 3.4 NH per nm²", "molecules": ["H₂O₂, hydrogen peroxide", "NH₃, ammonia"], "series": [{"series": "on several surfaces: H₂O₂ replaces a surface NH₂ with OOH, releasing NH₃", "what_changes": "the surface", "here": "amorphous Si₂N₂O with 1.7 NH₂, 3.4 OH and 3.4 NH per nm²"}, {"series": "on amorphous Si₂N₂O with 1.7 NH₂, 3.4 OH and 3.4 NH per nm²: HY replaces a surface NH₂ with Y, releasing NH₃", "what_changes": "the molecule HY", "here": "H₂O₂"}], "method": {"slab": "The slab was cut from a glass that learned NEP potentials quenched from the melt, and that r²SCAN+rVV10 relaxed to zero stress. Its lower part is held, and the cut bonds there are capped with H. The learned PET-MAD-S 1.6 annealed both the glass and the slab's top, and r²SCAN+rVV10 then chose among several forms. This is one patch of 1.2 nm² of one glass, whose sites differ from each other and from other patches'. Its top has tetrahedra that share an edge, which may be unusually reactive. For this record DFT relaxed all but the 43 held atoms of the slab's 115 (Si₃₅N₃₈H₂₄O₁₈), in a periodic cell of 10.92 by 10.79 Å at 90° (1.18 nm²) that is 25 Å high.", "dft": "Plane-wave PAW DFT in our DFT code, with a cutoff of 540 eV (around which the plane waves fade out), the Γ point alone, Gaussian smearing of 0.01 eV and a dipole correction. Each gas is one molecule in a box, at the same cutoff. Structures were converged on r²SCAN+rVV10's own forces, to 0.03 eV/Å unless a doubt says otherwise, by our optimiser, in which a learned potential only chooses the next point. Each energy is then a single point with a search for lower electronic states, magnetic ones included. The values in HSE06-D3(BJ), rev-vdW-DF2, RPBE and ωB97M-V are such single points on r²SCAN+rVV10's structures, and not those methods' own minima or saddles. RPBE has no dispersion term, so can put a state that dispersion binds, as it does a large adsorbed molecule, far too high.", "search": "Paths were searched with the potential PET-MAD (PET-MAD-S 1.6, learned from r²SCAN without spin), with D3(BJ) added. From 2 choices of reacting atoms it relaxed 224 poses with the bonds half made, tried to climb from 32 of them to saddles, and drove the bonds from 20 other starts, and found 52 paths, repeats included. A second learned potential made 168 further searches for saddles and relaxed 200 poses of the adsorbed gas. The path that is given began as the second potential's proposal. 10 of the lowest paths were then tried in DFT. The record gives one that runs downhill from the gas if there is one, and otherwise the lowest, preferring those without side reactions. Each saddle has a negative curvature in DFT, and was followed down on both sides. A lower path, or another reaction altogether, may exist. Any barrier between the gas and the path's start wasn't searched for in DFT.", "zero_point_terms": "They are harmonic, from the vibrations of 11 atoms at and around the reacting bonds, with all the others held. Each is for r²SCAN+rVV10's own states, and needn't suit a method whose value is between others. ", "warnings": "The optimiser's points go through the program's interface for dynamics, which can warn of a trajectory's energy whenever the search jumps to an unrelated structure. A real change of electronic state at a given structure shows against its single point, and is then listed as a doubt."}, "known_errors": ["This sort of step hasn't been checked against measurements. Where 17 of our saddles' energies from the gas were set against experiments, mostly for small molecules on silicon and metals, r²SCAN+rVV10 was off by 0.38 eV on average (70% of their mean size), and too low in 16. On the same structures the error was 0.30 eV (55%) in rev-vdW-DF2, 0.28 eV (51%) in RPBE.", "In 97 random steps of this kind, searched with one potential, a second search with twice the tries found a path more than 0.1 eV lower, or one with no barrier, in 16, where barriers averaged 0.9 eV. Three slower ones hadn't ended, and neither search can find a mechanism that wasn't among its routes.", "On our structures, mostly of non-metals, VASP's single points repeated 133 of r²SCAN+rVV10's barriers to 0.008 eV on average (1% of their mean size), and 159 reaction energies to 0.012 eV (1%). A finer k-mesh moved such values by under 0.01 eV on average (under 1%), and by 0.17 eV at most.", "Energies are electronic ones, extrapolated to no smearing, with no zero-point, thermal or entropy terms and no spin–orbit coupling. They hold for this slab and coverage, and the slab's size wasn't varied for this case."], "reacting_bonds": {"site_and_mechanism": "in place of an NH₂ bonded to one Si, with the molecule's hydrogen going straight to the NH₂", "bonds_to_form": ["H118–N113", "Si84–O116"], "bonds_to_break": ["O116–H118"], "bonds_free_to_break_or_stay": ["Si84–N113"]}, "outcome": "Three saddles were found on the path.", "values": [{"quantity": "barrier", "definition": "The energy of saddle 1 less that of the adsorbed complex. It's the path's largest rise from a minimum to a later saddle. The path itself starts 0.09 eV above the latter, and no barrier between those two was calculated.", "eV": {"r²SCAN+rVV10": 0.65, "HSE06-D3(BJ)": 0.79, "rev-vdW-DF2": 0.67, "RPBE": 1.22, "ωB97M-V": 0.69}, "agreement": "The slab's 4 methods with dispersion span 0.14 eV, or 22% of r²SCAN+rVV10's value.", "zero_point_term_to_add_eV": {"r²SCAN+rVV10": 0.05}}, {"quantity": "saddle's energy from the gas", "definition": "The energy of saddle 1 less that of the reactants apart. It's negative where the saddle lies below the gas's level.", "eV": {"r²SCAN+rVV10": -0.14, "HSE06-D3(BJ)": 0.08, "rev-vdW-DF2": -0.04, "RPBE": 1.0, "ωB97M-V": -0.02}, "agreement": "The slab's 4 methods with dispersion disagree on the sign, and span 0.22 eV, or 157% of r²SCAN+rVV10's value. RPBE, without dispersion, has the opposite sign to r²SCAN+rVV10.", "zero_point_term_to_add_eV": {"r²SCAN+rVV10": 0.13}}, {"quantity": "reverse barrier", "definition": "The energy of saddle 1 less that of intermediate 2. It's the largest such rise on the way back from the path's end. In RPBE, another of the path's saddles or minima gives a larger value, which is the one given.", "eV": {"r²SCAN+rVV10": 0.96, "HSE06-D3(BJ)": 1.03, "rev-vdW-DF2": 0.98, "RPBE": 1.43, "ωB97M-V": 0.89}, "agreement": "The slab's 4 methods with dispersion span 0.14 eV, or 15% of r²SCAN+rVV10's value.", "zero_point_term_to_add_eV": {"r²SCAN+rVV10": -0.03}}, {"quantity": "adsorption energy", "definition": "The energy of the adsorbed complex less that of the reactants apart. It's negative where the gas binds, before it reacts. Only places near the reacting sites were searched.", "eV": {"r²SCAN+rVV10": -0.79, "HSE06-D3(BJ)": -0.71, "rev-vdW-DF2": -0.71, "RPBE": -0.22, "ωB97M-V": -0.72}, "agreement": "The slab's 4 methods with dispersion agree on the sign, and span 0.08 eV, or 10% of r²SCAN+rVV10's value. RPBE, without dispersion, has the same sign as r²SCAN+rVV10.", "zero_point_term_to_add_eV": {"r²SCAN+rVV10": 0.09}}, {"quantity": "reaction energy", "definition": "The energy of the products apart less that of the reactants apart. It's negative where the step releases energy. The surface after was relaxed from this path's end, and may not be in its lowest form.", "eV": {"r²SCAN+rVV10": -0.48, "HSE06-D3(BJ)": -0.38, "rev-vdW-DF2": -0.46, "RPBE": -0.38, "ωB97M-V": -0.43}, "agreement": "The slab's 4 methods with dispersion agree on the sign, and span 0.10 eV, or 21% of r²SCAN+rVV10's value. RPBE, without dispersion, has the same sign as r²SCAN+rVV10.", "zero_point_term_to_add_eV": {"r²SCAN+rVV10": -0.02}}, {"quantity": "reaction energy to the lowest product found", "definition": "The same equation's energy, to the lowest product of a separate search over sites and conformers, which a learned potential proposed and DFT relaxed. No path to that product was calculated. This case's series take this value. Its route or site, before it relaxed: in place of an NH₂ bonded to one Si, with the molecule's hydrogen going straight to the NH₂. In it Si84 is bonded to O78, O74, O116 and N77; O116 is bonded to O117 and Si84.", "eV": {"r²SCAN+rVV10": -0.61, "HSE06-D3(BJ)": -0.5, "rev-vdW-DF2": -0.55, "RPBE": -0.37, "ωB97M-V": -0.55}, "agreement": "The slab's 4 methods with dispersion agree on the sign, and span 0.11 eV, or 18% of r²SCAN+rVV10's value. RPBE, without dispersion, has the same sign as r²SCAN+rVV10."}, {"quantity": "reaction energy before anything leaves", "definition": "The energy of the path's end less that of the reactants apart.", "eV": {"r²SCAN+rVV10": -0.91, "HSE06-D3(BJ)": -0.8, "rev-vdW-DF2": -0.86, "RPBE": -0.43, "ωB97M-V": -0.8}, "agreement": "The slab's 4 methods with dispersion agree on the sign, and span 0.11 eV, or 12% of r²SCAN+rVV10's value. RPBE, without dispersion, has the same sign as r²SCAN+rVV10.", "zero_point_term_to_add_eV": {"r²SCAN+rVV10": 0.09}}, {"quantity": "desorption energy of what leaves", "definition": "The energy of the products apart less that of the path's end. It includes the surface's relaxation afterwards, and no barrier to it was searched for.", "eV": {"r²SCAN+rVV10": 0.43, "HSE06-D3(BJ)": 0.42, "rev-vdW-DF2": 0.4, "RPBE": 0.05, "ωB97M-V": 0.37}, "agreement": "The slab's 4 methods with dispersion agree on the sign, and span 0.06 eV, or 14% of r²SCAN+rVV10's value. RPBE, without dispersion, has the same sign as r²SCAN+rVV10.", "zero_point_term_to_add_eV": {"r²SCAN+rVV10": -0.11}}], "rate_constants": {"about": "log₁₀ of rates in s⁻¹ over one saddle at one site, by harmonic transition-state theory. Each takes its method's energies, and r²SCAN+rVV10's quantum vibrations of the atoms that the zero-point terms cover, with those under 50 cm⁻¹ raised to that. The spread is that of the methods with dispersion. It isn't the whole error, since tunnelling, other paths, anharmonic motion and the other atoms' entropy are left out. None is given where a barrier is too low for the theory, or from a molecule that the method binds by under 3kT. They haven't been checked against measurements, and aren't rates of growth or etching.", "tables": [{"of": "From the gas over saddle 1. It's for a free site and an ideal gas at 1 Torr, and holds while adsorbed molecules mostly desorb again. None is given where they would mostly fill the site. ", "rates": [{"celsius": 100, "log10_per_second": {"r²SCAN+rVV10": 0.4, "HSE06-D3(BJ)": -2.6, "rev-vdW-DF2": -1.0, "RPBE": -15.1, "ωB97M-V": -1.2}, "spread_in_decades": 3.0}, {"celsius": 200, "log10_per_second": {"r²SCAN+rVV10": 0.2, "HSE06-D3(BJ)": -2.1, "rev-vdW-DF2": -0.8, "RPBE": -11.9, "ωB97M-V": -1.0}, "spread_in_decades": 2.3}, {"celsius": 300, "log10_per_second": {"r²SCAN+rVV10": 0.1, "HSE06-D3(BJ)": -1.8, "rev-vdW-DF2": -0.7, "RPBE": -9.9, "ωB97M-V": -0.9}, "spread_in_decades": 1.9}, {"celsius": 400, "log10_per_second": {"r²SCAN+rVV10": 0.1, "HSE06-D3(BJ)": -1.5, "rev-vdW-DF2": -0.6, "RPBE": -8.4, "ωB97M-V": -0.8}, "spread_in_decades": 1.6}]}, {"of": "From the adsorbed complex over saddle 1. The molecule can desorb instead, so this doesn't rank gases by how readily they react. ", "rates": [{"celsius": 100, "log10_per_second": {"r²SCAN+rVV10": 2.0, "HSE06-D3(BJ)": 0.0, "rev-vdW-DF2": 1.7, "RPBE": -5.7, "ωB97M-V": 1.4}, "spread_in_decades": 2.0}, {"celsius": 200, "log10_per_second": {"r²SCAN+rVV10": 3.9, "HSE06-D3(BJ)": 2.4, "rev-vdW-DF2": 3.7, "RPBE": -2.2, "ωB97M-V": 3.4}, "spread_in_decades": 1.5}, {"celsius": 300, "log10_per_second": {"r²SCAN+rVV10": 5.1, "HSE06-D3(BJ)": 3.9, "rev-vdW-DF2": 4.9, "RPBE": null, "ωB97M-V": 4.8}, "spread_in_decades": 1.2}, {"celsius": 400, "log10_per_second": {"r²SCAN+rVV10": 6.0, "HSE06-D3(BJ)": 4.9, "rev-vdW-DF2": 5.8, "RPBE": null, "ωB97M-V": 5.7}, "spread_in_decades": 1.1}]}, {"of": "Backwards from intermediate 2 over saddle 1. The molecule can desorb instead, so this doesn't rank gases by how readily they react. In RPBE another saddle or minimum gives a larger rise, so there the step is probably slower. ", "rates": [{"celsius": 100, "log10_per_second": {"r²SCAN+rVV10": 0.1, "HSE06-D3(BJ)": -0.8, "rev-vdW-DF2": -0.2, "RPBE": null, "ωB97M-V": 1.0}, "spread_in_decades": 1.8}, {"celsius": 200, "log10_per_second": {"r²SCAN+rVV10": 2.8, "HSE06-D3(BJ)": 2.1, "rev-vdW-DF2": 2.6, "RPBE": null, "ωB97M-V": 3.5}, "spread_in_decades": 1.4}, {"celsius": 300, "log10_per_second": {"r²SCAN+rVV10": 4.6, "HSE06-D3(BJ)": 4.0, "rev-vdW-DF2": 4.4, "RPBE": null, "ωB97M-V": 5.2}, "spread_in_decades": 1.2}, {"celsius": 400, "log10_per_second": {"r²SCAN+rVV10": 5.8, "HSE06-D3(BJ)": 5.3, "rev-vdW-DF2": 5.6, "RPBE": null, "ωB97M-V": 6.3}, "spread_in_decades": 1.0}]}]}, "states": {"about": "All of these are r²SCAN+rVV10's, unless a key names another method. An atom's number is its place in the cell, and a bonded neighbour is any atom within about 1.3 times the sum of the covalent radii, which at a saddle can be a mere contact. Energies count from the surface before the step, with any arriving gas far away. An imaginary wavenumber is from DFT's curvature along a direction that the optimiser's model gave, so its size is a lower limit. Stiff vibrations are the harmonic ones above 1300 cm⁻¹, of the atoms around the reacting bonds alone. Bader's charges are left out where their basins were doubtful, and on a slab with covalent bonds between like atoms, where their signs can mislead. Löwdin's are on another scale, and are too positive by the electrons that their orbitals miss, as their mean shows. A slab's gap and edges are those of the whole thin slab at its k-points, surface states and underside included, so they aren't the material's own. Where a molecule has no bound empty level, its LUMO is a state of its box. The dipole is the whole cell's, and is positive where its positive end is on top.", "in_order": [{"state": "the surface before the step", "is": "a minimum", "lengths_Å": {"Si84–N113": 1.71}, "stiff_vibrations_per_cm": [1582, 3552, 3639], "bonded_neighbours_Å": {"Si84": "O74 1.63, O78 1.63, N113 1.71, N77 1.72", "N113": "H114 1.01, H115 1.01, Si84 1.71"}, "loewdin_charges_e": {"Si84": 1.71, "N113": -0.91, "mean of all atoms": 0.06}, "gap_eV": {"r²SCAN+rVV10": 4.45, "HSE06-D3(BJ)": 5.21}, "band_edges_from_the_vacuum_eV": {"r²SCAN+rVV10": {"highest_filled": -5.58, "lowest_empty": -1.13}, "HSE06-D3(BJ)": {"highest_filled": -6.24, "lowest_empty": -1.03}}, "dipole_e_Å": -0.1}, {"state": "the arriving gas", "is": "a molecule of H₂O₂", "lengths_Å": {"O116–H118": 0.97}, "stiff_vibrations_per_cm": [1332, 1444, 3758, 3761], "bonded_neighbours_Å": {"O116": "H118 0.97, O117 1.45", "H118": "O116 0.97"}, "loewdin_charges_e": {"O116": -0.36, "H118": 0.45, "mean of all atoms": 0.04}, "homo_lumo_gap_eV": {"r²SCAN+rVV10": 5.92, "HSE06-D3(BJ)": 7.33}}, {"state": "the adsorbed complex", "is": "a minimum off the path, the lowest that was found with the gas whole, which may lie at another site", "energy_eV": -0.79, "lengths_Å": {"O116–H118": 0.98, "H119–O111": 1.84, "H118–N106": 1.93}, "stiff_vibrations_per_cm": [1404, 1554, 1595, 3393, 3435, 3530, 3603], "bonded_neighbours_Å": {"N106": "H107 1.01, H108 1.01, Si76 1.70", "O111": "H112 0.98, Si82 1.64", "O116": "H118 0.98, O117 1.46", "H118": "O116 0.98", "H119": "O117 0.98"}, "loewdin_charges_e": {"N106": -0.87, "O111": -0.75, "O116": -0.38, "H118": 0.4, "H119": 0.41, "mean of all atoms": 0.06}, "gap_eV": {"r²SCAN+rVV10": 4.47, "HSE06-D3(BJ)": 5.28}, "dipole_e_Å": -0.39}, {"state": "the path's start", "is": "a minimum", "energy_eV": -0.7, "lengths_Å": {"H118–N113": 1.67, "Si84–O116": 3.58, "O116–H118": 1.02, "Si84–N113": 1.74}}, {"state": "saddle 1", "is": "a saddle", "energy_eV": -0.14, "lengths_Å": {"H118–N113": 1.04, "Si84–O116": 2.56, "O116–H118": 1.76, "Si84–N113": 1.85}, "angles_deg": {"O116–H118–N113": 126, "Si84–N113–H118": 102, "H118–O116–Si84": 61, "N113–Si84–O116": 67}, "imaginary_wavenumber_per_cm": 111, "stiff_vibrations_per_cm": [1413, 1593, 1654, 3044, 3431, 3473, 3536], "bonded_neighbours_Å": {"Si84": "O78 1.60, O74 1.62, N77 1.70, N113 1.85", "N113": "H115 1.02, H114 1.02, H118 1.04, Si84 1.85", "O116": "O117 1.46", "H118": "N113 1.04"}, "loewdin_charges_e": {"Si84": 1.71, "N113": -0.67, "O116": -0.5, "H118": 0.37, "mean of all atoms": 0.06}, "gap_eV": {"r²SCAN+rVV10": 4.25, "HSE06-D3(BJ)": 4.89}, "dipole_e_Å": 0.1, "other_bonds_since_the_reactants": "Si76–O117 formed"}, {"state": "intermediate 1", "is": "a minimum", "energy_eV": -0.41, "lengths_Å": {"H118–N113": 1.03, "Si84–O116": 1.91, "O116–H118": 2.43, "Si84–N113": 1.92}, "other_bonds_since_the_reactants": "Si76–O117 formed"}, {"state": "saddle 2", "is": "a saddle", "energy_eV": -0.39, "lengths_Å": {"H118–N113": 1.03, "Si84–O116": 1.85, "O116–H118": 2.37, "Si84–N113": 1.94}, "angles_deg": {"O116–H118–N113": 79, "Si84–N113–H118": 103, "H118–O116–Si84": 68, "N113–Si84–O116": 79}, "imaginary_wavenumber_per_cm": 99, "stiff_vibrations_per_cm": [1309, 1347, 1636, 1670, 3269, 3350, 3538, 3604], "bonded_neighbours_Å": {"Si84": "O78 1.64, O74 1.67, O116 1.85, N77 1.78, N113 1.94", "N113": "H115 1.02, H114 1.03, H118 1.03, Si84 1.94", "O116": "O117 1.45, Si84 1.85", "H118": "N113 1.03"}, "loewdin_charges_e": {"Si84": 1.68, "N113": -0.66, "O116": -0.48, "H118": 0.36, "mean of all atoms": 0.06}, "gap_eV": {"r²SCAN+rVV10": 4.17, "HSE06-D3(BJ)": 4.9}, "dipole_e_Å": 0.19}, {"state": "intermediate 2", "is": "a minimum", "energy_eV": -1.1, "lengths_Å": {"H118–N113": 1.03, "Si84–O116": 1.73, "O116–H118": 2.7, "Si84–N113": 2.02}, "stiff_vibrations_per_cm": [1335, 1467, 1662, 1668, 3183, 3294, 3381, 3537], "bonded_neighbours_Å": {"Si84": "O78 1.66, O74 1.70, O116 1.73, N77 1.76, N113 2.02", "N113": "H115 1.02, H114 1.02, H118 1.03, Si84 2.02", "O116": "O117 1.47, Si84 1.73", "H118": "N113 1.03"}, "loewdin_charges_e": {"Si84": 1.68, "N113": -0.66, "O116": -0.44, "H118": 0.34, "mean of all atoms": 0.06}, "gap_eV": {"r²SCAN+rVV10": 4.43, "HSE06-D3(BJ)": 5.23}, "dipole_e_Å": -0.05}, {"state": "saddle 3", "is": "a saddle", "energy_eV": -0.72, "lengths_Å": {"H118–N113": 1.02, "Si84–O116": 1.69, "O116–H118": 2.81, "Si84–N113": 2.86}, "angles_deg": {"O116–H118–N113": 66, "Si84–N113–H118": 93, "H118–O116–Si84": 83, "N113–Si84–O116": 63}, "imaginary_wavenumber_per_cm": 194, "stiff_vibrations_per_cm": [1468, 1653, 1679, 3357, 3405, 3530, 3586], "bonded_neighbours_Å": {"Si84": "O78 1.63, O74 1.65, O116 1.69, N77 1.71", "N113": "H115 1.01, H114 1.01, H118 1.02", "O116": "O117 1.48, Si84 1.69", "H118": "N113 1.02"}, "loewdin_charges_e": {"Si84": 1.73, "N113": -0.78, "O116": -0.42, "H118": 0.32, "mean of all atoms": 0.06}, "gap_eV": {"r²SCAN+rVV10": 3.87, "HSE06-D3(BJ)": 5.22}, "dipole_e_Å": -0.24}, {"state": "the path's end", "is": "a minimum", "energy_eV": -0.91, "lengths_Å": {"H118–N113": 1.02, "Si84–O116": 1.68, "O116–H118": 3.06, "Si84–N113": 3.62}, "stiff_vibrations_per_cm": [1444, 1653, 1682, 3420, 3526, 3549, 3578], "bonded_neighbours_Å": {"Si84": "O78 1.62, O74 1.63, O116 1.68, N77 1.68", "N113": "H114 1.01, H115 1.01, H118 1.02", "O116": "O117 1.47, Si84 1.68", "H118": "N113 1.02"}, "loewdin_charges_e": {"Si84": 1.75, "N113": -0.76, "O116": -0.42, "H118": 0.32, "mean of all atoms": 0.06}, "gap_eV": {"r²SCAN+rVV10": 3.69, "HSE06-D3(BJ)": 5.02}, "dipole_e_Å": -0.09}, {"state": "the surface after the step", "is": "a minimum", "lengths_Å": {"Si84–O116": 1.67}, "stiff_vibrations_per_cm": [1408, 3680], "bonded_neighbours_Å": {"Si84": "O74 1.62, O78 1.62, O116 1.67, N77 1.71", "O116": "O117 1.47, Si84 1.67"}, "loewdin_charges_e": {"Si84": 1.76, "O116": -0.43, "mean of all atoms": 0.06}, "gap_eV": {"r²SCAN+rVV10": 3.97, "HSE06-D3(BJ)": 5.26}, "band_edges_from_the_vacuum_eV": {"r²SCAN+rVV10": {"highest_filled": -6.06, "lowest_empty": -2.09}, "HSE06-D3(BJ)": {"highest_filled": -6.72, "lowest_empty": -1.46}}, "dipole_e_Å": -0.41}, {"state": "the leaving gas", "is": "a molecule of NH₃", "lengths_Å": {"H118–N113": 1.01}, "stiff_vibrations_per_cm": [1668, 1670, 3472, 3593, 3593], "bonded_neighbours_Å": {"N113": "H118 1.01, H115 1.01, H114 1.01", "H118": "N113 1.01"}, "loewdin_charges_e": {"N113": -0.82, "H118": 0.33, "mean of all atoms": 0.04}, "homo_lumo_gap_eV": {"r²SCAN+rVV10": 6.23, "HSE06-D3(BJ)": 6.76}}]}, "structures": {"about": "Positions in Å of the reacting groups and the atoms that hold them, with the vacuum along +z. The slab is periodic in its plane, so two bonded atoms may be printed a cell apart. The minima and saddles are r²SCAN+rVV10's.", "the path's start": "O74 6.58 1.04 14.71; Si76 7.63 5.12 15.04; N77 4.33 2.43 14.86; O78 6.69 3.79 14.80; Si84 5.97 2.44 15.32; N113 6.25 2.38 17.04; H114 5.95 3.23 17.51; H115 5.85 1.59 17.52; O116 8.89 2.64 17.37; O117 9.11 3.17 16.04; H118 7.89 2.47 17.33; H119 9.18 2.39 15.47", "saddle 1": "O74 6.55 0.98 14.76; Si76 7.76 5.00 15.07; N77 4.36 2.39 14.80; O78 6.63 3.82 14.76; Si84 6.00 2.43 15.25; N113 5.85 2.57 17.09; H114 5.21 3.34 17.31; H115 5.52 1.73 17.56; O116 8.27 2.39 16.43; O117 8.95 3.45 15.70; H118 6.83 2.79 17.36; H119 9.32 2.97 14.93", "saddle 2": "O74 6.55 0.97 14.73; Si76 7.63 5.04 14.95; N77 4.43 2.35 14.82; O78 6.55 3.85 14.62; Si84 6.13 2.45 15.37; N113 5.52 3.09 17.10; H114 4.54 3.40 17.05; H115 5.64 2.45 17.87; O116 7.68 2.37 16.36; O117 8.74 3.04 15.62; H118 6.13 3.90 17.28; H119 8.90 2.48 14.84", "saddle 3": "O74 6.63 1.04 14.55; Si76 7.72 5.07 15.00; N77 4.41 2.39 14.95; O78 6.86 3.69 14.89; Si84 6.07 2.35 15.37; N113 5.42 4.07 17.57; H114 4.68 4.71 17.84; H115 5.55 3.42 18.34; O116 6.59 1.87 16.91; O117 7.59 0.78 16.84; H118 6.28 4.61 17.48; H119 7.49 0.51 15.90", "the path's end": "O74 6.66 0.96 14.62; Si76 7.71 5.06 14.99; N77 4.42 2.39 14.86; O78 6.87 3.66 14.86; Si84 6.05 2.33 15.29; N113 5.11 4.52 18.01; H114 4.90 5.02 18.87; H115 5.43 3.59 18.27; O116 6.27 2.02 16.92; O117 7.56 1.33 17.07; H118 5.91 4.98 17.58; H119 7.48 0.64 16.37"}, "run_times": ["search for the step's paths with the learned potential PET-MAD and D3(BJ) (119 atoms): 3,547 s on 16 vCPUs (AMD EPYC).", "first guesses at the step's saddles with the learned potential PET-MAD and D3(BJ) (119 atoms): 536 s on 16 vCPUs (AMD EPYC).", "searches for saddles and their ends with a learned potential, and not DFT, 3 runs (119 atoms): 47 to 133 s each on one shared H100.", "turning groups about their bonds, with no energies: 3 s on 4 vCPUs (Intel Xeon).", "relaxations with a learned potential, and not DFT, 2 runs (115 to 119 atoms): 37 to 41 s each on one shared H100.", "checks of the proposed structures with the learned potential PET-MAD and D3(BJ), 2 runs (119 atoms): 47 to 286 s each on 8 vCPUs (AMD EPYC, Intel Xeon).", "r²SCAN+rVV10 relaxation in our DFT code, with the learned potential PET-MAD choosing the steps, 11 runs (115 to 119 atoms): 38 to 126 s each on 16 vCPUs (AMD EPYC, Intel Xeon).", "r²SCAN+rVV10 single point in our DFT code, with a search for lower electronic states, 18 runs (115 to 119 atoms): 42 to 214 s each on 16 vCPUs (AMD EPYC, AMD EPYC 9755, Intel Xeon).", "r²SCAN+rVV10 relaxation of a molecule in our DFT code, with the learned potential PET-MAD choosing the steps, 2 runs (4 atoms): 18 to 19 s each on 8 vCPUs (AMD EPYC).", "r²SCAN+rVV10 single point of a molecule in our DFT code, with a search for lower electronic states, 2 runs (4 atoms): 13 to 17 s each on 8 vCPUs (AMD EPYC).", "r²SCAN+rVV10 search for saddles and their ends in our DFT code, with the learned potential PET-MAD choosing the steps, 2 runs (119 atoms): 2,654 to 3,310 s each on 16 vCPUs (AMD EPYC, Intel Xeon).", "search for the lowest product with the learned potential PET-MAD and D3(BJ) (119 atoms): 721 s on 16 vCPUs (AMD EPYC).", "rev-vdW-DF2 single point in our DFT code, with a search for lower electronic states, 2 runs (115 atoms): 35 to 76 s each on 16 vCPUs (AMD EPYC, Intel Xeon).", "RPBE single point in our DFT code, with a search for lower electronic states, 2 runs (115 atoms): 17 to 24 s each on 16 vCPUs (AMD EPYC, Intel Xeon 6975P-C).", "HSE06-D3(BJ) single point in our DFT code, with a search for lower electronic states, 2 runs (115 atoms): 28 to 30 s each on one H100.", "ωB97M-V single point in our DFT code, with a search for lower electronic states, 2 runs (115 atoms): 29 to 32 s each on one H100.", "rev-vdW-DF2 single point of a molecule in our DFT code, with a search for lower electronic states, 2 runs (4 atoms): 10 to 15 s each on 8 vCPUs (AMD EPYC).", "RPBE single point of a molecule in our DFT code, with a search for lower electronic states, 2 runs (4 atoms): 6 to 8 s each on 8 vCPUs (AMD EPYC).", "HSE06-D3(BJ) single point of a molecule in our DFT code, with a search for lower electronic states, 2 runs (4 atoms): 10 to 15 s each on 8 vCPUs (AMD EPYC).", "ωB97M-V single point of a molecule in our DFT code, with a search for lower electronic states, 2 runs (4 atoms): 37 to 45 s each on 8 vCPUs (AMD EPYC, AMD EPYC 9755).", "rev-vdW-DF2 single points on 7 structures in our DFT code, with a search for lower electronic states (119 atoms): 253 s on 16 vCPUs (AMD EPYC).", "RPBE single points on 7 structures in our DFT code, with a search for lower electronic states (119 atoms): 127 s on 16 vCPUs (AMD EPYC).", "HSE06-D3(BJ) single points on 7 structures in our DFT code, with a search for lower electronic states (119 atoms): 80 s on one H100.", "ωB97M-V single points on 7 structures in our DFT code, with a search for lower electronic states (119 atoms): 274 s on one H100.", "r²SCAN+rVV10 force constants by finite differences in our DFT code, 8 runs (115 to 119 atoms): 259 to 998 s each on 16 vCPUs (AMD EPYC, Intel Xeon).", "r²SCAN+rVV10 force constants by finite differences in our DFT code, 2 runs (4 atoms): 59 to 62 s each on 8 vCPUs (AMD EPYC, AMD EPYC 9755)."]}